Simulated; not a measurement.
{"material": "HfNi₂Ga on ZnTe(001)", "family": "metallic compounds on III–V and II–VI semiconductors", "design": {"semiconductor": "ZnTe", "face": "(001)", "contact": "HfNi2Ga"}, "name": "HfNi₂Ga on ZnTe(001)", "semiconductor": "ZnTe", "semiconductor_face": "(001)", "contact": "HfNi2Ga", "contact_structure": "relaxed from COD 1523077", "contact_space_group": "Fm-3m", "spin": "none, so any magnetic order is left out", "terminating_element": null, "segregated_element": null, "method": "Periodic cells of alternating semiconductor and contact, each with two interfaces and its own orientation of the contact, which takes the strain. The learned potential PET-MAD chose each cell's endings and arrangement. Our DFT code then relaxed all but the semiconductor's middle in r²SCAN (PAW, 480 eV). A barrier joins r²SCAN's Fermi level to the bulk's HSE06 band edges through the electrostatic potential in that middle, with spin–orbit coupling in the valence edge. It and the interface energy are means of the cell's two interfaces. The interface energy is against the bulk semiconductor and the strained contact, whose strain energy is the learned potential's, at the chemical potentials given, and against the pure element for any added atoms. A relaxation has settled once its forces are under 0.12 eV/Å and the next step promises under 0.03 eV, or once they are under 0.35 eV/Å and two steps have gained under 0.03 eV.", "check_against_measurements": {"summary": "This method failed its comparison with measurements on such contacts. Against 47 published barriers of cleanly laid contacts on III–V crystals, nearly all pure metals and two on an antimony-covered face, it was 0.30 eV off (root mean square), and 0.19 eV too low on average. The difference between two contacts on one crystal was 0.22 eV off, which is worse than the 0.17 eV of predicting none, though the difference between two semiconductors under one metal did beat that. These compounds, the ordered alloys and interface energies are unchecked. So these values are this method's, and aren't known to be a real contact's.", "properties": {}}, "notes": ["every interface is clean and at 0 K; the search lets the outer 3 to 4 Å of each crystal mix, which for a reactive metal can take up most or all of the contact, as that may be only 11 Å thick", "the search is short and can miss the lowest arrangement, and the barriers have no image lowering or band bending", "the k-mesh is shifted to leave out the zone's centre, so states at a band's very edge aren't sampled; a negative barrier means that the Fermi level lies in the band, and its size is rough", "VASP supplied the band edges' small steps from the k-mesh to the true extrema, and the spin–orbit shift", "the comparison with measurements above has no II–VI crystal; in a separate one, electron barriers on ZnS, ZnTe and CdTe were nearly 0.4 eV too low"], "caution": "Some of these results are doubtful; see the notes after them.", "electron_barrier_eV": 0.93, "hole_barrier_eV": 1.03, "hse06_band_gap_eV": 1.96, "interface_energy_J_per_m2": 0.69, "values_are": "means over the cells", "cells_without_a_result": 0, "barrier_standard_error_eV": 0.19, "barrier_standard_error_is": "from these cells' scatter", "chemical_potentials_against_the_elements_eV": {"Zn": -0.57, "Te": -0.57, "Hf": -0.74, "Ni": -0.37, "Ga": -0.74}, "cells": [{"contact_face": "(100)", "contact_strains_percent": [1.5, 1.5], "area_angstrom2": 37.4, "formula": "Ga8Hf8Ni16Te16Zn14", "electron_barrier_eV": 1.11, "hole_barrier_eV": 0.85, "interface_energy_J_per_m2": 0.59, "k_mesh": [4, 4, 1], "largest_force_eV_per_angstrom": 0.079, "relaxation_settled": true, "thickest_mixed_layer_angstrom": 0.0, "contact_atoms": 32, "contact_atoms_over_3.6_angstrom_from_the_semiconductors": 24, "structure_from_the_learned_potential": {"lattice_angstrom": [[4.324, 4.324, 0.0], [-4.324, 4.324, 0.0], [0.004, -0.005, 35.959]], "species": ["Ni", "Ni", "Ni", "Ni", "Hf", "Hf", "Ga", "Ga", "Ni", "Ni", "Te", "Te", "Zn", "Zn", "Te", "Te", "Zn", "Zn", "Te", "Te", "Zn", "Zn", "Te", "Te", "Zn", "Zn", "Te", "Te", "Zn", "Zn", "Te", "Te", "Zn", "Zn", "Te", "Te", "Zn", "Zn", "Te", "Te", "Ni", "Ni", "Ga", "Ga", "Hf", "Hf", "Ni", "Ni", "Ni", "Ni", "Ga", "Ga", "Hf", "Hf", "Ni", "Ni", "Ni", "Ni", "Ga", "Ga", "Hf", "Hf"], "cartesian_positions_angstrom": [[-4.317, 4.327, -14.283], [0.006, 4.325, -14.282], [2.144, 6.498, -14.25], [2.141, 2.174, -14.237], [2.165, 4.336, -12.81], [-2.161, 4.332, -12.81], [-0.004, 6.489, -12.75], [-0.007, 2.166, -12.749], [2.161, 2.172, -11.471], [-2.163, 2.172, -11.469], [2.161, 4.329, -9.943], [-2.163, 4.332, -9.943], [-4.325, 4.324, -8.4], [-0.001, 4.324, -8.4], [0.0, 2.163, -6.883], [0.0, 6.487, -6.883], [2.162, 6.486, -5.35], [2.162, 2.162, -5.35], [-2.162, 4.324, -3.822], [2.162, 4.324, -3.822], [4.324, 4.324, -2.293], [0.0, 4.324, -2.293], [0.0, 2.162, -0.764], [0.0, 6.486, -0.764], [2.162, 6.486, 0.764], [2.162, 2.162, 0.764], [-2.162, 4.324, 2.293], [2.162, 4.324, 2.293], [4.324, 4.324, 3.822], [0.0, 4.324, 3.822], [0.0, 2.162, 5.35], [0.0, 6.486, 5.35], [2.162, 6.483, 6.871], [2.162, 2.159, 6.871], [-2.166, 4.321, 8.404], [2.158, 4.32, 8.404], [-0.006, 4.32, 9.922], [4.318, 4.319, 9.922], [0.002, 2.156, 11.464], [0.004, 6.48, 11.464], [2.166, 2.165, 12.986], [-2.158, 2.165, 12.988], [-2.162, 4.324, 14.276], [2.162, 4.322, 14.276], [0.005, 2.172, 14.334], [0.002, 6.495, 14.335], [2.168, 6.47, 15.758], [-2.157, 6.469, 15.768], [-0.006, 0.014, 15.808], [-0.007, 4.337, 15.809], [-0.002, 6.484, 17.273], [-0.003, 2.16, 17.273], [2.156, 4.317, 17.265], [-2.168, 4.313, 17.265], [4.319, 4.322, 18.74], [-0.004, 4.324, 18.74], [2.151, 6.477, 18.747], [2.153, 2.154, 18.738], [-2.163, 4.321, 20.211], [2.161, 4.32, 20.211], [-0.007, 2.16, 20.216], [-0.012, 6.484, 20.218]]}, "structure_relaxed_in_r2scan": {"lattice_angstrom": [[4.324, 4.324, 0.0], [-4.324, 4.324, 0.0], [0.008, -0.005, 35.956]], "species": ["Ni", "Ni", "Ni", "Ni", "Hf", "Hf", "Ga", "Ga", "Ni", "Ni", "Te", "Te", "Zn", "Zn", "Te", "Te", "Zn", "Zn", "Te", "Te", "Zn", "Zn", "Te", "Te", "Zn", "Zn", "Te", "Te", "Zn", "Zn", "Te", "Te", "Zn", "Zn", "Te", "Te", "Zn", "Zn", "Te", "Te", "Ni", "Ni", "Ga", "Ga", "Hf", "Hf", "Ni", "Ni", "Ni", "Ni", "Ga", "Ga", "Hf", "Hf", "Ni", "Ni", "Ni", "Ni", "Ga", "Ga", "Hf", "Hf"], "cartesian_positions_angstrom": [[-4.31, 4.324, -14.319], [0.014, 4.323, -14.319], [2.135, 6.495, -14.168], [2.134, 2.171, -14.171], [2.171, 4.33, -12.806], [-2.152, 4.332, -12.806], [-0.006, 6.49, -12.748], [-0.004, 2.166, -12.748], [2.163, 2.169, -11.482], [-2.16, 2.169, -11.483], [2.157, 4.331, -9.937], [-2.167, 4.329, -9.936], [-4.329, 4.327, -8.399], [-0.005, 4.327, -8.399], [-0.0, 2.165, -6.874], [-0.001, 6.488, -6.874], [2.162, 6.486, -5.35], [2.162, 2.162, -5.35], [-2.162, 4.324, -3.822], [2.162, 4.324, -3.822], [4.324, 4.324, -2.293], [0.0, 4.324, -2.293], [0.0, 2.162, -0.764], [0.0, 6.486, -0.764], [2.162, 6.486, 0.764], [2.162, 2.162, 0.764], [-2.162, 4.324, 2.293], [2.162, 4.324, 2.293], [4.324, 4.324, 3.822], [0.0, 4.324, 3.822], [0.0, 2.162, 5.35], [0.0, 6.486, 5.35], [2.162, 6.486, 6.872], [2.162, 2.162, 6.872], [-2.159, 4.324, 8.397], [2.164, 4.324, 8.397], [0.002, 4.32, 9.922], [4.326, 4.32, 9.922], [0.004, 2.158, 11.461], [0.003, 6.482, 11.461], [2.166, 2.169, 13.007], [-2.158, 2.169, 13.006], [-2.161, 4.324, 14.274], [2.163, 4.325, 14.274], [0.004, 2.179, 14.33], [0.006, 6.502, 14.331], [2.169, 6.462, 15.696], [-2.155, 6.462, 15.694], [-0.006, 0.023, 15.842], [-0.006, 4.346, 15.842], [-0.002, 6.488, 17.266], [-0.003, 2.164, 17.266], [2.158, 4.314, 17.26], [-2.166, 4.313, 17.26], [4.321, 4.321, 18.74], [-0.003, 4.322, 18.74], [2.152, 6.475, 18.74], [2.153, 2.152, 18.739], [-2.159, 4.321, 20.213], [2.164, 4.32, 20.213], [-0.009, 2.158, 20.22], [-0.009, 6.482, 20.22]]}}, {"contact_face": "(100)", "contact_strains_percent": [1.5, 1.5], "area_angstrom2": 93.5, "formula": "Ga25Hf25Ni41Te40Zn35", "electron_barrier_eV": 0.74, "hole_barrier_eV": 1.22, "interface_energy_J_per_m2": 0.79, "k_mesh": [4, 4, 1], "largest_force_eV_per_angstrom": 0.081, "relaxation_settled": true, "thickest_mixed_layer_angstrom": 0.0, "contact_atoms": 91, "contact_atoms_over_3.6_angstrom_from_the_semiconductors": 72, "structure_from_the_learned_potential": {"lattice_angstrom": [[4.324, 8.647, 0.0], [-8.647, 4.324, 0.0], [-0.069, 1.335, 38.086]], "species": ["Hf", "Ga", "Hf", "Hf", "Ga", "Ga", "Ga", "Ga", "Hf", "Hf", "Ni", "Ni", "Ni", "Ni", "Ni", "Ni", "Ni", "Ni", "Ni", "Ni", "Hf", "Ga", "Ga", "Ga", "Ga", "Ga", "Hf", "Hf", "Hf", "Hf", "Ni", "Te", "Te", "Te", "Te", "Te", "Zn", "Zn", "Zn", "Zn", "Zn", "Te", "Te", "Te", "Te", "Te", "Zn", "Zn", "Zn", "Zn", "Zn", "Te", "Te", "Te", "Te", "Te", "Zn", "Zn", "Zn", "Zn", "Zn", "Te", "Te", "Te", "Te", "Te", "Zn", "Zn", "Zn", "Zn", "Zn", "Te", "Te", "Te", "Te", "Te", "Zn", "Zn", "Zn", "Zn", "Zn", "Te", "Te", "Te", "Te", "Te", "Zn", "Zn", "Zn", "Zn", "Zn", "Te", "Te", "Te", "Te", "Te", "Zn", "Zn", "Zn", "Zn", "Zn", "Te", "Te", "Te", "Te", "Te", "Hf", "Hf", "Hf", "Hf", "Ga", "Ga", "Ga", "Ga", "Ga", "Hf", "Ni", "Ni", "Ni", "Ni", "Ni", "Ni", "Ni", "Ni", "Ni", "Ni", "Hf", "Ga", "Ga", "Hf", "Hf", "Hf", "Ga", "Ga", "Ga", "Hf", "Ni", "Ni", "Ni", "Ni", "Ni", "Ni", "Ni", "Ni", "Ni", "Ni", "Ga", "Ga", "Ga", "Ga", "Ga", "Hf", "Hf", "Hf", "Hf", "Hf", "Ni", "Ni", "Ni", "Ni", "Ni", "Ni", "Ni", "Ni", "Ni", "Ni"], "cartesian_positions_angstrom": [[-0.273, 2.042, -15.532], [-2.529, 8.482, -15.47], [-2.912, 5.566, -15.414], [-5.408, 9.099, -15.378], [-5.921, 5.844, -15.34], [0.211, 5.086, -15.368], [3.521, 7.755, -15.322], [-3.349, 2.577, -15.334], [0.416, 8.203, -15.246], [-1.998, 11.348, -15.22], [1.539, 3.336, -14.055], [-1.555, 3.841, -13.992], [-7.599, 4.607, -13.908], [2.223, 9.567, -13.947], [-1.038, 6.481, -13.798], [-4.439, 7.142, -13.878], [1.875, 6.454, -13.741], [-4.608, 4.22, -13.707], [-4.004, 10.646, -13.576], [-0.32, 10.142, -13.444], [-2.402, 8.668, -12.694], [-0.199, 2.106, -12.695], [-3.007, 5.608, -12.605], [-5.443, 9.028, -12.577], [-2.015, 11.625, -12.429], [0.415, 7.976, -12.397], [3.436, 8.052, -12.315], [0.193, 4.881, -12.259], [-6.115, 6.056, -12.23], [-2.85, 2.556, -12.097], [-1.41, 6.706, -11.263], [-6.45, 8.29, -10.092], [-2.049, 4.521, -9.971], [-6.468, 4.228, -9.971], [2.046, 9.032, -9.943], [-2.229, 8.689, -9.862], [4.286, 8.664, -8.459], [-4.297, 4.333, -8.398], [-0.062, 8.645, -8.376], [-4.372, 8.633, -8.388], [0.066, 4.283, -8.376], [0.014, 10.827, -6.879], [-4.34, 6.478, -6.881], [-4.358, 10.826, -6.929], [0.017, 2.139, -6.895], [0.021, 6.468, -6.908], [2.162, 6.486, -5.35], [-2.162, 2.162, -5.35], [-2.162, 6.486, -5.35], [-2.162, 10.809, -5.35], [-6.486, 6.486, -5.35], [2.162, 8.647, -3.822], [-2.162, 4.324, -3.822], [-2.162, 8.647, -3.822], [-6.486, 4.324, -3.822], [-6.486, 8.647, -3.822], [-4.324, 8.647, -2.293], [0.0, 0.0, -2.293], [0.0, 4.324, -2.293], [0.0, 8.647, -2.293], [-4.324, 4.324, -2.293], [-4.324, 10.809, -0.764], [0.0, 2.162, -0.764], [0.0, 6.486, -0.764], [0.0, 10.809, -0.764], [-4.324, 6.486, -0.764], [-2.162, 6.486, 0.764], [-2.162, 10.809, 0.764], [-6.486, 6.486, 0.764], [2.162, 6.486, 0.764], [-2.162, 2.162, 0.764], [-2.162, 8.647, 2.293], [-6.486, 4.324, 2.293], [-6.486, 8.647, 2.293], [2.162, 8.647, 2.293], [-2.162, 4.324, 2.293], [0.0, 4.324, 3.822], [0.0, 8.647, 3.822], [-4.324, 4.324, 3.822], [-4.324, 8.647, 3.822], [-8.647, 4.324, 3.822], [0.0, 6.486, 5.35], [0.0, 10.809, 5.35], [-4.324, 6.486, 5.35], [-4.324, 10.809, 5.35], [0.0, 2.162, 5.35], [-6.482, 6.474, 6.846], [2.17, 6.503, 6.862], [-2.162, 2.163, 6.842], [-2.17, 6.464, 6.865], [-2.165, 10.816, 6.846], [-2.165, 8.658, 8.375], [-6.491, 8.634, 8.372], [-2.182, 4.285, 8.423], [2.175, 8.682, 8.418], [-6.49, 4.32, 8.447], [-0.004, 4.398, 9.881], [-0.002, 8.558, 9.878], [-4.332, 8.647, 9.853], [-4.326, 4.256, 9.949], [-0.008, 0.062, 9.944], [0.018, 6.48, 11.418], [-4.181, 6.47, 11.457], [-4.457, 10.83, 11.473], [-0.345, 10.673, 11.497], [0.349, 2.283, 11.496], [-6.06, 6.974, 13.631], [-2.567, 10.297, 13.632], [-3.768, 3.786, 13.717], [-0.547, 0.466, 13.699], [-3.004, 6.894, 13.935], [-5.614, 10.376, 13.957], [0.479, 9.463, 13.973], [-0.439, 3.471, 13.968], [-6.478, 4.313, 14.168], [0.005, 6.473, 14.206], [-1.545, 8.533, 15.019], [1.581, 4.424, 15.022], [-2.051, 4.936, 15.047], [-4.309, 8.626, 15.135], [2.069, 7.987, 15.098], [-2.128, 2.133, 15.182], [-4.663, 5.563, 15.411], [-3.937, 11.699, 15.435], [-7.769, 6.103, 15.436], [-0.91, 11.16, 15.464], [-2.851, 6.924, 16.733], [-2.678, 9.913, 16.796], [-5.959, 7.32, 16.761], [2.925, 6.007, 16.761], [-0.423, 3.626, 16.753], [0.435, 9.353, 16.759], [-0.85, 0.474, 16.8], [-3.443, 3.786, 16.784], [0.056, 6.471, 16.973], [-6.464, 4.32, 16.994], [-0.799, 11.054, 18.246], [-7.901, 6.205, 18.148], [-1.754, 5.227, 18.388], [-4.374, 8.572, 18.25], [1.823, 7.787, 18.382], [-1.22, 8.172, 18.402], [-4.013, 11.604, 18.262], [-2.131, 2.132, 18.185], [-4.553, 5.682, 18.175], [1.378, 4.651, 18.402], [-3.02, 6.907, 19.77], [-5.587, 10.354, 19.766], [0.507, 9.464, 19.762], [-6.423, 4.232, 19.79], [-0.444, 3.442, 19.73], [-3.459, 3.847, 19.728], [-6.063, 7.18, 19.76], [0.068, 6.408, 19.826], [-2.619, 9.886, 19.74], [3.544, 9.143, 19.796], [-4.768, 5.488, 21.326], [1.498, 4.719, 21.263], [-1.207, 8.187, 21.214], [-3.833, 11.701, 21.146], [-2.275, 2.108, 21.31], [-0.818, 11.126, 21.123], [-7.567, 5.764, 21.432], [-1.766, 5.137, 21.23], [-4.414, 8.562, 21.221], [1.75, 7.867, 21.303]]}, "structure_relaxed_in_r2scan": {"lattice_angstrom": [[4.324, 8.647, 0.0], [-8.647, 4.324, 0.0], [-0.078, 1.378, 38.101]], "species": ["Hf", "Ga", "Hf", "Hf", "Ga", "Ga", "Ga", "Ga", "Hf", "Hf", "Ni", "Ni", "Ni", "Ni", "Ni", "Ni", "Ni", "Ni", "Ni", "Ni", "Hf", "Ga", "Ga", "Ga", "Ga", "Ga", "Hf", "Hf", "Hf", "Hf", "Ni", "Te", "Te", "Te", "Te", "Te", "Zn", "Zn", "Zn", "Zn", "Zn", "Te", "Te", "Te", "Te", "Te", "Zn", "Zn", "Zn", "Zn", "Zn", "Te", "Te", "Te", "Te", "Te", "Zn", "Zn", "Zn", "Zn", "Zn", "Te", "Te", "Te", "Te", "Te", "Zn", "Zn", "Zn", "Zn", "Zn", "Te", "Te", "Te", "Te", "Te", "Zn", "Zn", "Zn", "Zn", "Zn", "Te", "Te", "Te", "Te", "Te", "Zn", "Zn", "Zn", "Zn", "Zn", "Te", "Te", "Te", "Te", "Te", "Zn", "Zn", "Zn", "Zn", "Zn", "Te", "Te", "Te", "Te", "Te", "Hf", "Hf", "Hf", "Hf", "Ga", "Ga", "Ga", "Ga", "Ga", "Hf", "Ni", "Ni", "Ni", "Ni", "Ni", "Ni", "Ni", "Ni", "Ni", "Ni", "Hf", "Ga", "Ga", "Hf", "Hf", "Hf", "Ga", "Ga", "Ga", "Hf", "Ni", "Ni", "Ni", "Ni", "Ni", "Ni", "Ni", "Ni", "Ni", "Ni", "Ga", "Ga", "Ga", "Ga", "Ga", "Hf", "Hf", "Hf", "Hf", "Hf", "Ni", "Ni", "Ni", "Ni", "Ni", "Ni", "Ni", "Ni", "Ni", "Ni"], "cartesian_positions_angstrom": [[-0.201, 2.036, -15.509], [-2.49, 8.44, -15.45], [-2.998, 5.485, -15.425], [-5.357, 9.116, -15.355], [-5.927, 5.847, -15.325], [0.182, 5.074, -15.332], [3.547, 7.746, -15.331], [-3.414, 2.544, -15.378], [0.476, 8.219, -15.225], [-2.022, 11.305, -15.198], [1.574, 3.391, -14.036], [-1.59, 3.799, -14.025], [-7.589, 4.549, -13.877], [2.251, 9.727, -13.996], [-1.199, 6.522, -13.88], [-4.388, 7.166, -13.848], [1.816, 6.344, -13.779], [-4.672, 4.179, -13.705], [-4.03, 10.675, -13.497], [-0.314, 10.107, -13.4], [-2.431, 8.682, -12.66], [-0.172, 2.125, -12.68], [-3.048, 5.544, -12.609], [-5.448, 9.017, -12.568], [-2.026, 11.582, -12.394], [0.327, 7.89, -12.421], [3.28, 8.076, -12.414], [0.146, 4.894, -12.292], [-6.111, 6.04, -12.242], [-2.854, 2.566, -12.085], [-1.477, 6.678, -11.262], [-6.437, 8.311, -10.086], [-2.076, 4.519, -9.954], [-6.44, 4.227, -9.948], [2.096, 9.027, -9.931], [-2.192, 8.664, -9.83], [4.311, 8.697, -8.458], [-4.302, 4.356, -8.386], [-0.016, 8.646, -8.377], [-4.361, 8.647, -8.399], [0.074, 4.294, -8.413], [0.017, 10.83, -6.862], [-4.336, 6.496, -6.854], [-4.352, 10.839, -6.91], [0.02, 2.161, -6.867], [0.024, 6.468, -6.893], [2.162, 6.486, -5.35], [-2.162, 2.162, -5.35], [-2.162, 6.486, -5.35], [-2.162, 10.809, -5.35], [-6.486, 6.486, -5.35], [2.162, 8.647, -3.822], [-2.162, 4.324, -3.822], [-2.162, 8.647, -3.822], [-6.486, 4.324, -3.822], [-6.486, 8.647, -3.822], [-4.324, 8.647, -2.293], [0.0, 0.0, -2.293], [0.0, 4.324, -2.293], [0.0, 8.647, -2.293], [-4.324, 4.324, -2.293], [-4.324, 10.809, -0.764], [0.0, 2.162, -0.764], [0.0, 6.486, -0.764], [0.0, 10.809, -0.764], [-4.324, 6.486, -0.764], [-2.162, 6.486, 0.764], [-2.162, 10.809, 0.764], [-6.486, 6.486, 0.764], [2.162, 6.486, 0.764], [-2.162, 2.162, 0.764], [-2.162, 8.647, 2.293], [-6.486, 4.324, 2.293], [-6.486, 8.647, 2.293], [2.162, 8.647, 2.293], [-2.162, 4.324, 2.293], [0.0, 4.324, 3.822], [0.0, 8.647, 3.822], [-4.324, 4.324, 3.822], [-4.324, 8.647, 3.822], [-8.647, 4.324, 3.822], [0.0, 6.486, 5.35], [0.0, 10.809, 5.35], [-4.324, 6.486, 5.35], [-4.324, 10.809, 5.35], [0.0, 2.162, 5.35], [-6.483, 6.468, 6.868], [2.169, 6.495, 6.884], [-2.162, 2.158, 6.861], [-2.169, 6.467, 6.886], [-2.164, 10.818, 6.868], [-2.156, 8.659, 8.374], [-6.495, 8.628, 8.371], [-2.198, 4.285, 8.413], [2.197, 8.674, 8.412], [-6.485, 4.318, 8.437], [-0.021, 4.358, 9.891], [0.02, 8.587, 9.886], [-4.329, 8.638, 9.868], [-4.339, 4.268, 9.986], [0.013, 0.038, 9.982], [0.007, 6.474, 11.35], [-4.185, 6.492, 11.466], [-4.454, 10.789, 11.476], [-0.3, 10.687, 11.515], [0.306, 2.253, 11.515], [-6.079, 6.97, 13.65], [-2.55, 10.275, 13.646], [-3.749, 3.783, 13.767], [-0.573, 0.475, 13.762], [-3.005, 6.892, 13.956], [-5.606, 10.373, 13.972], [0.474, 9.445, 14.018], [-0.436, 3.498, 13.996], [-6.485, 4.306, 14.143], [0.011, 6.463, 14.142], [-1.518, 8.495, 15.031], [1.556, 4.445, 15.011], [-2.021, 4.974, 15.07], [-4.32, 8.615, 15.161], [2.024, 7.94, 15.142], [-2.118, 2.141, 15.218], [-4.652, 5.578, 15.408], [-3.951, 11.674, 15.434], [-7.789, 6.122, 15.44], [-0.903, 11.147, 15.459], [-2.893, 6.935, 16.755], [-2.653, 9.899, 16.783], [-5.999, 7.324, 16.782], [2.936, 5.978, 16.764], [-0.434, 3.59, 16.788], [0.455, 9.399, 16.789], [-0.846, 0.46, 16.823], [-3.43, 3.831, 16.808], [0.055, 6.455, 16.928], [-6.476, 4.32, 16.948], [-0.769, 11.112, 18.251], [-7.876, 6.182, 18.216], [-1.716, 5.268, 18.403], [-4.379, 8.587, 18.259], [1.79, 7.775, 18.348], [-1.163, 8.115, 18.368], [-4.001, 11.558, 18.237], [-2.132, 2.133, 18.256], [-4.607, 5.694, 18.213], [1.338, 4.662, 18.41], [-3.016, 6.918, 19.782], [-5.583, 10.374, 19.772], [0.489, 9.463, 19.798], [-6.434, 4.25, 19.748], [-0.432, 3.441, 19.766], [-3.444, 3.875, 19.749], [-6.047, 7.239, 19.808], [0.085, 6.427, 19.878], [-2.572, 9.866, 19.701], [3.524, 9.095, 19.798], [-4.845, 5.456, 21.315], [1.55, 4.804, 21.329], [-1.216, 8.192, 21.328], [-3.772, 11.666, 21.124], [-2.221, 2.134, 21.295], [-0.831, 11.152, 21.13], [-7.562, 5.762, 21.401], [-1.736, 5.157, 21.274], [-4.355, 8.651, 21.234], [1.722, 7.877, 21.374]]}}], "notes_on_the_results": {"notes": ["in cells 1 and 2 the two interfaces together are rich in the semiconductor's anions, as the search could choose among a face's endings and add atoms; a real contact with fewer to draw on could have another barrier", "the chemical potentials given are in the middle of the range that the two crystals allow; the search could add or remove atoms at those, as if from a reservoir, and the interface energy includes what that gained; had the two crystals been their only source, with pure elements left over, the same cells would give about 1.1 J/m², or less if those elements reacted in turn", "the calculated gap is 0.2 to 0.4 eV narrower than the measured one"]}, "run_times": ["structure search with the learned potential PET-MAD, 2 runs (62 to 166 atoms): 421 to 1,087 s each on 16 vCPUs (AMD EPYC, Intel Xeon).", "r²SCAN relaxation in our DFT code, 2 runs (62 to 166 atoms): 40 to 520 s each on 16 vCPUs (AMD EPYC).", "r²SCAN single point in our DFT code (62 atoms): 278 s on 16 vCPUs (AMD EPYC).", "r²SCAN single point in our DFT code (166 atoms): 323 s on 60 vCPUs (AMD EPYC)."]}